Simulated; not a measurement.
{"formula": "Zr(O2)(SO4)", "space_group": "Pnma", "property": "large polarons", "method": {"name": "r²SCAN, by Fröhlich's model and Feynman's solution of it, from the band masses, the Born charges and the vibrations at Γ", "program": "dft", "known_error": "In our tests on six simple semiconductors and halides, the electrons' coupling lay within 20% of the value that follows from measurements in five (listed by Devreese, arXiv:cond-mat/0004497) and was half of it in CuCl (whose measured phonon we took from memory), and holes, edges of d or f bands and compounds of Pb, Bi or Po weren't tested."}, "notes": ["The remaining notes are on the crystal's structure and ground state.", "The gap in r²SCAN is typically 20 to 30% too narrow, by our tests."], "structure": {"cell": {"a": 11.405, "b": 5.681, "c": 6.858}, "sites": [["Zr", "4c", 0.0705, 0.25, 0.1661], ["S", "4c", 0.3557, 0.25, 0.9544], ["O", "4c", 0.2525, 0.25, 0.0811], ["O", "4c", 0.4622, 0.25, 0.0749], ["O", "8d", 0.053, 0.0005, 0.9356], ["O", "8d", 0.1469, 0.5387, 0.331]], "relaxed_in": "r²SCAN", "starting_structure": "a calculated one from the Alexandria database"}, "values": {"electron_frohlich_coupling": null, "electron_polaron_binding_meV": null, "electron_polaron_mass_m_e": null, "hole_frohlich_coupling": null, "hole_polaron_binding_meV": null, "hole_polaron_mass_m_e": null, "mean_longitudinal_polar_phonon_meV": null}, "ground_state": {"method": "r²SCAN", "program": "dft", "energy_above_hull_meV_per_atom": 91, "magnetic_order": "none"}, "notes_on_the_results": {"notes": ["A vibration at Γ is imaginary, at 112i cm⁻¹, so the crystal would distort. That vibration's kinetic energy is 100% O. The model can't be solved with that vibration. ε∞, which doesn't depend on the vibrations, is 2.95."]}, "run_times": {"this_property": ["r²SCAN DFPT Γ-point phonons, permittivity and Born charges with their ground state (32 atoms, 36 k-points, further k-points of its own for the field's response): 1.8 min on 16 vCPUs (Intel Xeon).", "r²SCAN single point with band energies, 2 runs (32 atoms, 24 k-points, bands at 56 k-points): 23 to 33 s each on 16 vCPUs (Intel Xeon).", "r²SCAN single point with band energies, 2 runs (32 atoms, 24 k-points, bands at 8 k-points): 9 to 11 s each on 4 vCPUs (AMD EPYC).", "Together these used 45 vCPU-minutes."]}}